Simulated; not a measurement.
{"formula": "Na3BeAlSi2O8", "space_group": "P2_12_12", "property": "orbital make-up of the electronic states", "method": {"name": "r²SCAN, with Löwdin's projections of the states", "program": "our DFT code", "known_error": "In our tests on 61 crystals, our DFT code and VASP agreed within 0.05 eV on a centre and 1 point on a share nine times in ten, but another choice of orbitals often changes a share by 10 to 60% of itself, and typically moves a centre by 0.1 eV, or by 0.3 for an early metal's d and 0.7 for a metal's p."}, "notes": ["Our DFT code projects the states on free atoms' orbitals, made orthogonal by Löwdin's method, and our own script averages over energy, so counts and shares are approximate.", "A shell's centre is the mean energy of the middle 80% of its filled states, over all its element's atoms, and its marks are the means around their 10% and 90% points. Its count includes its share of the bonds, so a formally empty shell has one too.", "What a shell has below the lowest energy that is counted, as in the 2s bands of N, O and F, is left out, so its count can be short.", "Energies are from the valence-band top, and states are counted down to −12 eV. A shell may have gaps between its marks, so its centre is a mean and needn't be a level. Weight in a distant band can pull a mark far out, and the centre too.", "The shares of the highest filled and the lowest empty state are means over any states that are degenerate with them. Those within 0.3 eV can differ, since a flatter band nearby can outweigh that state.", "The remaining notes are on the crystal's structure and ground state.", "The gap in r²SCAN is typically 20 to 30% too narrow, by our tests."], "caution": "Some of these results are doubtful; see the notes after them.", "structure": {"cell": {"a": 6.843, "b": 7.173, "c": 7.282}, "sites": [["Na", "2a", 0, 0, 0.0332], ["Na", "4c", 0.2488, 0.213, 0.6765], ["Be", "2a", 0, 0, 0.4319], ["Al", "2b", 0, 0.5, 0.9648], ["Si", "4c", 0.2359, 0.8025, 0.7402], ["O", "4c", 0.0438, 0.6975, 0.8291], ["O", "4c", 0.0822, 0.1638, 0.2928], ["O", "4c", 0.174, 0.914, 0.5573], ["O", "4c", 0.2036, 0.4607, 0.1048]], "relaxed_in": "r²SCAN", "starting_structure": "a calculated one from the Materials Project"}, "values": {"filled_shells": {"Al 3p": {"electrons_per_atom": 0.7, "centre_eV": -3.78, "lower_mark_eV": -5.8, "upper_mark_eV": -1.8}, "Si 3p": {"electrons_per_atom": 0.9, "centre_eV": -3.92, "lower_mark_eV": -5.1, "upper_mark_eV": -1.8}, "O 2p": {"electrons_per_atom": 5.2, "centre_eV": -2.34, "lower_mark_eV": -5.3, "upper_mark_eV": -0.4}}, "shares_within_0.3_eV_of_the_valence_band_top_percent": {"O 2p": 97, "Si 3p": 1, "the rest": 2}, "shares_within_0.3_eV_of_the_conduction_band_bottom_percent": {"O 2p": 3, "the rest": 97}, "shares_of_the_highest_filled_state_percent": {"O 2p": 98, "the rest": 2}, "shares_of_the_lowest_empty_state_percent": {"O 2p": 1, "the rest": 99}}, "ground_state": {"method": "r²SCAN", "program": "our DFT code", "energy_above_hull_meV_per_atom": 0, "magnetic_order": "none"}, "notes_on_the_results": {"notes": ["The rest of the states lies in shells that aren't named, such as most elements' outer s, or in no orbital, as between the atoms. At the conduction-band bottom it is so large that the named shells are a poor description. Most metals' empty p shells aren't projected on, so their neighbours' counts and shares take in part of that weight."]}, "run_times": {"this_property": ["Our DFT code, r²SCAN single point with density of states (30 atoms, 4×4×4 k-mesh, 8×8×8 k-mesh for the density of states): 65 s on 16 vCPUs (AMD EPYC)."]}}